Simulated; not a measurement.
{"step": "tmeda* → CH3N(CH3)CH2CHN(CH3)CH3* + H*", "abbreviations": {"tmeda": "tetramethylethylenediamine, C6H16N2"}, "face": "NiAl(100)", "about": "Part of a network of reactions for the thermal atomic layer deposition of NiAl on itself. The slab was cut from the crystal at rev-vdW-DF2's lattice (a = 2.881 Å), and is 8.6 Å thick, with its lowest 57% of atoms held and Al outermost. In rev-vdW-DF2 its surface energy is 26% above that of the lowest face that was tried, (110), at chemical potentials midway between those of the film's equilibria with its two neighbouring solids. In rev-vdW-DF2's tests of this slab with Cl, CO and an adatom, a finer k-mesh than the energies' moved an energy of adsorption by up to 0.02 eV (1.4%), a wider cell (where the site was the same) by 0.007 eV (0.4%), and more held layers by 0.03 eV (1.9%), where the percentages are of those energies' mean size.", "method": "Plane-wave PAW DFT in our DFT code. rev-vdW-DF2 made the structures and vibrations, from starts that learned potentials proposed, and r²SCAN+rVV10, optB88-vdW and RPBE are single points on those structures. optB88-vdW is close kin to rev-vdW-DF2, so their agreement shows little, and RPBE has no dispersion, so it binds large fragments too weakly. A star marks what is adsorbed. Each fragment is alone in its cell on a clean face, where a film that grows is crowded and rough. Energies are electronic, with no zero-point energy unless they say so. The slab is Al48Ni36, with its lowest 48 atoms held, in a cell of 1.00 nm² by 27.5 Å, with a dipole correction. Its k-mesh is 2×2 shifted for structures and 3×3 shifted for energies, which are extrapolated from a Gaussian smearing of 0.2 eV. Each energy had a search for lower electronic states. rev-vdW-DF2's also tested for a magnet, and the other methods have spin only where it found one. Wavenumbers are with the slab held still, so by the reduced mass the stretch of a bond to one of its atoms is too low, by up to about half where that atom is much the lighter. Reactants and products are each at their lowest found, and apart, from runs that aren't among those timed here. Free molecules and solids were relaxed in rev-vdW-DF2 too, in cells and meshes of their own, and each method has one cutoff for them and the slab. Atoms count as bonded within 1.22 times the sum of their covalent radii plus 0.1 Å, and hollows of different stacking aren't told apart.", "search": "The learned potential PET-MAD began 18 scans and 40 guesses with the bonds half made, and refined the lowest, which it also tried at 24 other places. Another learned potential climbed from 32 copies of the lowest tops. DFT tried 3 of the lowest paths, and a lower one may exist. Moves between sites and conformers are taken to be faster than the step. One calculator jumped between all these structures, which is the likely cause of any warning on its trajectory's energy.", "known_errors": ["Against 15 barriers of small molecules on Ru, Rh, Ir and NiAl, derived from measurements (three are those of functionals that match molecular beams, one of them RPBE), the mean absolute error was 0.41 eV (46% of the mean size) in rev-vdW-DF2, 0.50 (55%) in r²SCAN+rVV10, 0.35 (39%) in optB88-vdW and 0.16 (18%) in RPBE. On average rev-vdW-DF2 put the 7 from the gas 0.56 eV (77%) too low, the 5 splittings on the surface 0.29 eV (31%) too low and the 3 recombinations 0.28 eV (22%) too high. In rev-vdW-DF2, 29 differences between them of over 0.2 eV (0.87 on average) were 58% off, and 86% had the right sign. So rev-vdW-DF2 missed our pass mark (0.2 eV and 25%, with differences under 50% off and 85% right in sign). RPBE met it. Trends between faces are barely tested. No measured case had a halogen, a precursor or a large ligand, or was on Mo or a silicide.", "A random 162 steps were searched again on PET-MAD alone, about three times as hard and from another seed. In rev-vdW-DF2 its top was over 0.1 eV lower (about 14% of a typical barrier) in 24, and that much higher in 11. Only 10 of the lower ones were converged saddles that lead to the products, and those were at most 0.5 eV lower.", "As a test of the program alone, VASP made r²SCAN+rVV10 single points on the same structures for 1099 steps of smaller fragments without spin. Its barriers differed from our DFT code's by a mean 0.004 eV (0.6% of their mean size), and by at most 0.03."], "outcome": "The top is a saddle that was converged on DFT's forces, with a negative curvature along its mode. DFT relaxations from its two sides gave the structures before and after it. Those could stop at 0.05 eV/Å, so either may be a shelf and no true minimum.", "top_above_the_reactants_eV": {"rev-vdW-DF2": 1.23, "r²SCAN+rVV10": 1.24, "optB88-vdW": 1.3, "RPBE": 1.4, "range": "0.17 eV, 13% of their mean size (0.07 eV without RPBE)"}, "top_above_the_free_molecule_eV": {"rev-vdW-DF2": -0.51, "r²SCAN+rVV10": -0.64, "optB88-vdW": -0.52, "RPBE": 1.23, "range": "1.87 eV, 258% of their mean size (0.13 eV without RPBE)", "signs": "differ, but only by RPBE's"}, "reaction_energy_eV": {"rev-vdW-DF2": -0.69, "r²SCAN+rVV10": -0.77, "optB88-vdW": -0.73, "RPBE": -0.51, "range": "0.26 eV, 39% of their mean size (0.08 eV without RPBE)", "signs": "agree"}, "rates": {"about": "By transition-state theory, at kT/h over the highest in free energy of the top and the two sides, with no tunnelling, diffusion or count of equivalent paths. Where two fragments meet, a constant is per site, and is to be multiplied by both coverages. The adsorbate's atoms vibrate harmonically on a rigid slab, with imaginary modes and those under 50 cm⁻¹ raised to that, which understates the entropy of what is loosely bound.", "°C": [200, 300, 400], "forward": {"rev-vdW-DF2_zero_point_change_to_the_top_eV": -0.18, "rev-vdW-DF2_prefactor_over_the_top_at_300_°C_per_s": "4.6e+12", "log10_rate_constant_per_s": {"rev-vdW-DF2": [1.5, 3.5, 4.9], "r²SCAN+rVV10": [1.3, 3.4, 4.8], "optB88-vdW": [0.7, 2.8, 4.4], "RPBE": [-0.4, 2.0, 3.6], "range": [1.9, 1.5, 1.3], "range_without_RPBE": [0.8, 0.7, 0.5]}}, "backward": {"rev-vdW-DF2_zero_point_change_to_the_top_eV": -0.04, "rev-vdW-DF2_prefactor_over_the_top_at_300_°C_per_s": "1.2e+13", "log10_rate_constant_per_s": {"rev-vdW-DF2": [-6.9, -3.4, -0.9], "r²SCAN+rVV10": [-7.9, -4.2, -1.6], "optB88-vdW": [-8.2, -4.4, -1.8], "RPBE": [-6.9, -3.3, -0.9], "range": [1.3, 1.1, 0.9], "range_without_RPBE": [1.3, 1.0, 0.9]}}, "from_the_gas": {"about": "Of an ideal gas that is trapped at every collision, and then either leaves or takes this step, on 15 sites a nm².", "collisions_per_site_and_s_at_10_Pa": [7500.0, 6800.0, 6300.0], "log10_chance_per_collision": {"rev-vdW-DF2": [-0.5, -1.4, -2.1], "r²SCAN+rVV10": [0.0, -0.4, -1.1], "optB88-vdW": [-0.5, -1.3, -2.0], "RPBE": [-19.0, -16.7, -15.1], "range": [19.0, 16.3, 14.0], "range_without_RPBE": [0.5, 1.0, 1.0]}}}, "in_rev-vdW-DF2": {"apart": {"tmeda*": "N to 1 Al (×2)", "CH3N(CH3)CH2CHN(CH3)CH3*": "N to 1 Al (×2); C to 1 Al", "H*": "H to 1 Al"}, "along_the_path": {"before": {"eV_against_the_top_on_the_structures_mesh": -1.26, "parting_C13–H15_Å": 1.11, "bonded": "N to 1 Al (×2)"}, "top": {"eV_against_the_top_on_the_structures_mesh": 0.0, "parting_C13–H15_Å": 1.52, "bonded": "N to 1 Al (×2); H to 1 Al"}, "after": {"eV_against_the_top_on_the_structures_mesh": -0.98, "parting_C13–H15_Å": 2.41, "bonded": "N to 1 Al (×2); C to 1 Al; H to 1 Al and 1 Ni"}}, "at_the_top": {"bonds_to_the_slab_Å": {"N5–Al(s)": [2.2], "H15–Al(s)": [1.88], "N16–Al(s)": [2.17]}, "own_bonds_Å": {"C1–N5": 1.49, "N5–C6": 1.49, "N5–C10": 1.49, "C10–C13": 1.51, "C13–N16": 1.5, "N16–C17": 1.49, "N16–C21": 1.49}, "bader_charge_e": -0.9, "bader_charges_e": {"C1": 0.27, "N5": -1.1, "C6": 0.26, "C10": 0.28, "C13": 0.01, "N16": -1.1, "C17": 0.27, "C21": 0.27}, "work_function_eV": {"clean": 4.22, "with_it": 2.61}, "largest_move_of_a_slab_atom_Å": 0.31, "wavenumbers_cm-1": "1234i 82 90 101 145 173 188 203 219 227 285 286 305 327 332 345 384 450 464 488 511 541 776 800 840 925 958 981 990 998 1030 1059 1073 1081 1112 1153 1159 1166 1206 1213 1261 1277 1307 1356 1377 1381 1399 1409 1412 1416 1420 1424 1429 1437 1438 1446 1456 2835 2872 2890 2893 2897 2913 2970 2972 2974 2979 2994 2998 3011 3011 3013", "structure_Å": "C1 0.00 0.00 2.88; H2 0.73 -0.70 2.45; H3 0.12 0.05 3.98; H4 -1.01 -0.37 2.64; N5 0.17 1.36 2.31; C6 -0.88 2.23 2.90; H7 -1.87 1.85 2.60; H8 -0.79 2.21 4.00; H9 -0.76 3.26 2.53; C10 1.49 1.92 2.73; H11 1.52 2.94 2.32; H12 1.48 2.00 3.84; C13 2.66 1.11 2.20; H14 2.79 0.17 2.75; H15 2.28 1.37 0.75; N16 3.96 1.86 2.19; C17 5.01 1.00 2.80; H18 5.01 0.01 2.31; H19 5.99 1.47 2.65; H20 4.81 0.88 3.88; C21 3.98 3.14 2.96; H22 5.00 3.55 2.89; H23 3.73 2.96 4.02; H24 3.31 3.88 2.51; Al(s) 0.07 1.42 0.11; Al(s) 2.60 -0.33 0.02; Al(s) 4.25 2.26 0.08"}}, "notes": ["No barrier was sought between the gas and its adsorbed state."], "run_times": ["a search for a fragment's poses with the learned potential PET-MAD (108 atoms): 846 s on 16 vCPUs (AMD EPYC).", "a search for a step's saddles with the learned potential PET-MAD (108 atoms): 1,371 s on 16 vCPUs (Intel Xeon).", "rev-vdW-DF2 search for a saddle and its ends in our DFT code, with the learned potential PET-MAD choosing the steps (108 atoms): 1,045 s on 16 vCPUs (AMD EPYC).", "rev-vdW-DF2 relaxation of a slab in our DFT code (84 atoms): 53 s on 16 vCPUs (Intel Xeon).", "rev-vdW-DF2 single point on a slab in our DFT code, with a search for lower electronic states, 3 runs (84 to 108 atoms): 37 to 879 s each on 16 vCPUs (AMD EPYC, Intel Xeon).", "r²SCAN+rVV10 single point on a slab in our DFT code, with a search for lower electronic states, 2 runs (84 to 108 atoms): 130 to 294 s each on 16 vCPUs (AMD EPYC, Intel Xeon).", "optB88-vdW single point on a slab in our DFT code, with a search for lower electronic states, 2 runs (84 to 108 atoms): 36 to 73 s each on 16 vCPUs (AMD EPYC, Intel Xeon).", "RPBE single point on a slab in our DFT code, with a search for lower electronic states, 2 runs (84 to 108 atoms): 32 to 44 s each on 16 vCPUs (AMD EPYC, Intel Xeon).", "searches for saddles and their ends with a learned potential, and not DFT (108 atoms): 26 s on one shared H100.", "rev-vdW-DF2 force constants of an adsorbate by finite differences in our DFT code, 4 runs (108 atoms): 460 to 1,811 s each on 16 vCPUs (AMD EPYC, Intel Xeon)."]}